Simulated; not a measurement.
{"formula": "TiNiSn", "space_group": "F-43m", "property": "the elastic constants, and the bulk, shear and Young's moduli", "method": {"name": "small strains, starting from the crystal as relaxed in LDA", "program": "our DFT code", "run_in": "LDA", "as_run": ["Our DFT code strained the relaxed crystal, in LDA."], "in_general": "The cell is strained slightly along each independent direction, its atoms are relaxed, and the elastic constants are read from the stresses, in the ground state's own method and magnetic order. The moduli are Hill's means for a dense polycrystal at 0 K. They say how a perfect crystal gives at first, and nothing of when it yields or breaks. Our DFT code, VASP or ABINIT gives the forces and stresses, and our own scripts fit the constants to them. Outside our DFT code they also relax the atoms, and they correct VASP's stress for its cutoff."}, "notes": ["Our DFT code strained the relaxed crystal, in LDA."], "structure": {"cell": {"a": 5.811}, "sites": [["Ti", "4a", 0, 0, 0], ["Ni", "4c", 0.25, 0.25, 0.25], ["Sn", "4b", 0.5, 0.5, 0.5]], "relaxed_in": "LDA", "starting_structure": "a calculated one from the Materials Project"}, "values": {"bulk_modulus_in_GPa": 150, "shear_modulus_in_GPa": 78, "Young's_modulus_in_GPa": 200}, "notes_on_the_results": {"notes": ["Elastic constants in GPa (atoms relaxed under strains of about 1%): C₁₁ = 263, C₁₂ = 93.4, C₄₄ = 74.0.", "A polycrystal, by Hill's mean: bulk modulus 150 GPa, shear modulus 78.1 GPa, Young's modulus 200 GPa, Poisson's ratio 0.28."]}, "run_times": {"this_calculation": ["Our DFT code, LDA relaxation in a fixed cell for the elastic constants, 2 runs (3 atoms, 1,024 k-points, 4 steps): 14 to 29 s each on 4 vCPUs (AMD EPYC)."]}}